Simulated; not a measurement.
{"material": "amorphous Si₈₄Mg₁₆ oxynitride with 69% N", "nominal_atomic_percent": {"Mg": 6.76, "N": 39.86, "O": 17.91, "Si": 35.47}, "how_its_cells_were_made": "The learned potential PET-MAD-S 1.6 cooled 6 melts of about 100 atoms (starting temperature 3900 to 4100 K) at 85 to 91 K/ps, with its pressure corrected to DFT's, to 45% of their starting temperature, and then to 300 K in a few ps. VASP, in r²SCAN+rVV10 without spin, then relaxed each glass's atoms and volume at 0 K. Springs kept the hot anions from pairing. So fast a quench leaves more disorder than a real glass has, and the composition may really crystallise or unmix.", "cell": "Number 6 of 6. One cell's values scatter about the glass's.", "atoms_in_the_cell": {"Mg": 6, "N": 40, "O": 18, "Si": 36}, "structure": {"method": "A learned potential's quench, last relaxed in r²SCAN+rVV10 by our DFT code.", "cubic_cell_side_angstrom": 10.32, "positions_angstrom": {"Mg": [[3.36, 10.21, 9.07], [0.81, 9.4, 9.21], [4.36, 8.78, 1.24], [7.63, 8.41, 3.79], [8.8, 3.49, 8.82], [1.41, 7.44, 1.32]], "N": [[5.11, 9.12, 9.41], [1.59, 4.79, 4.79], [2.28, 10.07, 4.82], [9.88, 2.86, 0.09], [6.26, 7.05, 4.8], [4.57, 1.42, 5.0], [0.74, 1.19, 2.08], [3.12, 1.22, 7.32], [4.74, 4.88, 1.0], [2.4, 6.16, 2.55], [10.01, 7.75, 0.11], [2.38, 9.25, 0.38], [0.73, 0.68, 6.93], [7.09, 0.14, 4.05], [6.44, 5.06, 6.97], [1.91, 6.12, 7.45], [4.72, 7.07, 7.32], [3.34, 7.06, 5.1], [3.81, 4.44, 8.74], [5.98, 0.08, 1.28], [2.38, 2.42, 3.91], [1.15, 3.46, 7.41], [5.57, 2.59, 7.46], [8.14, 2.47, 7.06], [9.04, 6.27, 3.42], [4.34, 4.49, 3.62], [5.79, 2.18, 2.58], [2.5, 8.85, 7.45], [3.56, 3.77, 6.17], [8.0, 5.67, 0.81], [3.47, 0.52, 2.34], [4.83, 7.28, 2.54], [9.77, 5.4, 6.14], [6.53, 3.91, 9.48], [5.93, 6.34, 9.44], [6.91, 1.01, 9.12], [4.49, 2.16, 10.28], [8.63, 10.18, 6.92], [10.15, 2.44, 4.94], [0.77, 7.5, 4.68]], "O": [[7.08, 7.8, 7.46], [7.64, 8.86, 9.93], [9.55, 5.52, 8.77], [6.14, 0.14, 6.63], [8.42, 8.92, 2.13], [9.67, 10.32, 0.14], [0.31, 3.68, 2.54], [6.87, 4.53, 2.75], [1.27, 9.04, 2.64], [8.65, 7.84, 5.47], [8.35, 1.48, 1.88], [6.58, 3.31, 4.93], [9.98, 10.05, 4.64], [0.43, 5.41, 0.67], [2.27, 3.63, 0.64], [4.81, 9.22, 4.6], [1.6, 1.13, 9.35], [9.91, 7.79, 7.62]], "Si": [[1.53, 1.82, 7.91], [9.71, 1.43, 0.99], [0.15, 6.21, 7.52], [3.02, 3.88, 4.55], [8.11, 5.45, 2.48], [5.79, 3.58, 3.54], [5.48, 5.0, 8.4], [7.0, 0.88, 2.56], [4.05, 5.75, 2.38], [3.06, 7.38, 6.81], [4.78, 1.35, 1.5], [2.02, 6.39, 4.19], [7.38, 0.93, 7.42], [5.76, 0.15, 5.04], [2.23, 10.22, 6.52], [0.75, 2.36, 3.4], [0.67, 3.82, 0.94], [9.64, 6.63, 4.9], [1.93, 10.26, 1.67], [4.78, 7.62, 4.22], [6.35, 5.22, 0.32], [0.41, 3.93, 5.77], [5.85, 2.36, 9.17], [6.45, 9.96, 10.02], [3.75, 3.81, 0.05], [4.22, 2.22, 6.5], [8.56, 8.5, 6.95], [2.62, 4.49, 7.46], [3.24, 0.96, 4.02], [6.82, 3.43, 6.52], [8.92, 8.9, 0.65], [9.76, 0.87, 5.84], [0.95, 9.15, 4.23], [9.49, 6.17, 10.32], [6.13, 6.63, 6.35], [5.63, 7.75, 8.62]]}}, "density": {"method": "The volume that VASP's r²SCAN+rVV10 gave after the learned potential's quench.", "known_error": "It was 4% from the measured density (root mean square) in 45 oxide glasses and dense films.", "g_per_cm3": 3.03}, "thermal_conductivity": {"method": "Calculated by the harmonic theory of Allen and Feldman, in r²SCAN+rVV10 without spin, by our plane-wave PAW DFT code. That relaxed the cell's atoms again at its volume, to 0.003 eV/Å, and found its force constants by perturbation theory, at 500 eV and Γ. They were interpolated to 4×4×4 wavevectors, with the long-ranged forces of the Born charges. A mode's diffusivity sums its couplings to the others by the heat flux, and we gave that sum's delta function a Gaussian's standard deviation of 1.7 meV, which is four spacings of the lower half of the modes. The modes have Bose–Einstein statistics, and the structure is frozen at every temperature. Anharmonicity, the long free paths of sound waves, any electrons' heat and a film's interfaces are left out.", "known_error": "It usually reads low, and it failed its check on films. For about 55 bulk oxide glasses at room temperature, it gave a median 0.8 of the measured value, and 0.65 to 1.1 for eight in ten. About a quarter of those were measured as diffusivities, which we multiplied by our own heat capacities. For 19 oxide and nitride films the median was 0.8 too, but that range was 0.5 to 1.6, and it predicted the changes between one laboratory's films no better than assuming none. In–Zn and In–Ga–Zn oxides read 0.45 to 0.75, and no oxide of Hf or Zr could be checked. Other temperatures are nearly unchecked, and the cold values can be much lower still, as Si₃N₄'s was at 100 K.", "cautions": ["Some of these results are doubtful; see the notes after them."], "at_300_k_w_per_m_k": 1.33, "along_x_y_and_z_at_300_k_w_per_m_k": [1.2, 1.46, 1.34], "by_temperature_w_per_m_k": {"100 K": 0.508, "150 K": 0.811, "200 K": 1.04, "250 K": 1.21, "300 K": 1.33, "400 K": 1.5, "500 K": 1.6, "600 K": 1.67}, "notes_on_the_results": {"cautions": ["In this cell, halving or doubling the Gaussian changes the value at 100 K by 13%."]}}, "dielectric_response": {"method": "Perturbation theory in r²SCAN+rVV10 by our DFT code, on a shifted 2×2×2 mesh, with the ions' part from the harmonic modes at Γ. One soft mode can dominate that part in a cell.", "known_error": "These weren't themselves checked against measurements. In 356 oxide cells both constants were a median 2% above those of a method in VASP, whose static constant erred by about 25% against measured oxides. That one was 1.6 to 1.8 times too high for five of nine films with much La or Zr, and only 0.4 to 0.6 of the four highest measured constants, those of Nb₂O₅, SrTa₂O₆, LaLuO₃ and a bismuth borate.", "electronic_dielectric_constant": 3.68, "static_dielectric_constant": 9.48, "mean_born_charges_e": {"Mg": 2.17, "N": -2.35, "O": -2.02, "Si": 3.26}}, "run_times": ["r²SCAN+rVV10 relaxation, perturbation theory with a field and Allen–Feldman sums in our DFT code (100 atoms): 352 s on 16 vCPUs (AMD EPYC)."]}